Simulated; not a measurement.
{"formula": "CaLa3Mn4O10", "space_group": "Pc", "property": "effective masses", "method": {"name": "r²SCAN+U without spin–orbit coupling or phonons, as the bare bands' conductivity masses, averaged over each edge's carriers at 300 K", "program": "The DFT code and BoltzTraP2 26.3.1", "known_error": "We have no test on magnets, whose masses depend strongly on the functional and the U."}, "notes": ["A carrier's mass is the harmonic mean over directions.", "The distance to the next band is the least at one k-point, among the states within 0.1 eV of the edge.", "The moments are held in their order, which a real crystal may have lost at 300 K. Another order, even of nearly the same energy, can halve or double a heavy mass.", "Values are capped at 50 mₑ. A heavier mass is only rough, and the interpolation's noise can make it far too light.", "These masses can depend strongly on the U, and with the same U two codes differed by a quarter in one of our tests. Real carriers in such a crystal may hop as small polarons, which are left out.", "Coordinates of k are in the reciprocal axes of the conventional cell.", "The remaining notes are on the crystal's structure and ground state.", "In our tests on oxides, the gap in r²SCAN with a U missed measured ones by 0.5 eV on average, and was about as often too wide as too narrow.", "r²SCAN+U can choose the wrong magnetic order, or give one to a crystal that really has none."], "caution": "Some of these results are doubtful; see the notes after them.", "values": {"electron_mass_mₑ": 2.4, "electron_masses_by_direction_mₑ": {"along b": 1.0, "along a": 4.2, "normal to the ab plane": "over 50"}, "electron_density_of_states_mass_mₑ": 6.2, "effective_density_of_conduction_states_at_300_K_per_cm3": 3.9e+20, "conduction_bottom_at": "near k = (0.37, 0.48, −0.42)", "distance_to_the_next_conduction_band_of_its_spin_eV": 1.42, "hole_mass_mₑ": 0.93, "hole_masses_by_direction_mₑ": {"along a": 0.33, "along b": 4.9, "normal to the ab plane": "over 50"}, "hole_density_of_states_mass_mₑ": 2.2, "effective_density_of_valence_states_at_300_K_per_cm3": 8.4e+19, "valence_top_at": "zone-boundary point k = (0.5, 0, 0)", "distance_to_the_next_valence_band_of_its_spin_eV": 0.36}, "structure": {"cell": {"a": 5.644, "b": 5.545, "c": 16.963, "beta": 108.89}, "sites": [["Ca", "2a", -0.0085, 0.2154, -0.0009], ["La", "2a", 0.2523, 0.22, 0.2684], ["La", "2a", 0.4599, 0.2771, 0.5006], ["La", "2a", 0.735, 0.2768, 0.7762], ["Mn", "2a", 0.0632, 0.3012, 0.6336], ["Mn", "2a", 0.3628, 0.2515, 0.8899], ["Mn", "2a", 0.6531, 0.2061, 0.1317], ["Mn", "2a", 0.8645, 0.2483, 0.3897], ["O", "2a", -0.0019, 0.3324, 0.1325], ["O", "2a", 0.0538, 0.0242, 0.868], ["O", "2a", 0.081, 0.2011, 0.5236], ["O", "2a", 0.1146, 0.457, 0.3664], ["O", "2a", 0.2952, 0.2259, 0.7501], ["O", "2a", 0.4109, 0.2913, 0.0203], ["O", "2a", 0.6006, 0.038, 0.3999], ["O", "2a", 0.6383, 0.2851, 0.2457], ["O", "2a", 0.6735, 0.4757, 0.9057], ["O", "2a", 0.7206, 0.1651, 0.6374]], "relaxed_in": "r²SCAN+U (U = 1.7 eV on Mn)", "starting_structure": "a calculated one from the Materials Project"}, "ground_state": {"method": "r²SCAN+U", "program": "dft", "energy_above_hull_meV_per_atom": 35, "magnetic_order": "antiferromagnetic"}, "notes_on_the_results": {"notes": ["Electrons, whose edge lies at a point near k = (0.37, 0.48, −0.42): 1.00 mₑ along b, 4.19 along a and 280 normal to the ab plane, with a harmonic mean of 2.42. Their density-of-states mass, with all bands and valleys, is 6.24 mₑ. At the edge's own wavevector, the next band of its spin lies 1.66 eV higher. Among the states within 0.1 eV of the edge, that vertical distance falls to about 1.42 eV.", "Holes, whose edge lies at the zone-boundary point k = (0.5, 0, 0): 0.33 mₑ along a, 4.93 along b and over 18000 normal to the ab plane, with a harmonic mean of 0.93. Their density-of-states mass, with all bands and valleys, is 2.23 mₑ. At the edge's own wavevector, the next band of its spin lies 0.46 eV lower. Among the states within 0.1 eV of the edge, that vertical distance falls to about 0.36 eV.", "HSE06 puts the conduction bottom at zone-boundary point k = (0.5, 0.5, −0.5), so the electrons' masses may differ from these.", "The gap of these bands, 0.92 eV, is well under HSE06's, 1.80, but HSE06 can overstate the gaps of such compounds, so either may be the nearer."]}, "run_times": {"this_property": ["r²SCAN+U single point with band energies, 6 runs (36 atoms, 105 k-points, spin-polarised): from 1.9 min (bands at 2 k-points) to 8.4 min (bands at 264 k-points) on 16 vCPUs, summing to 31 min.", "BoltzTraP2, band interpolation and Boltzmann transport (36 atoms, 6 bands, 571 irreducible k-points): 6 s on 4 vCPUs (AMD EPYC).", "Together these used 8.3 vCPU-hours."]}}